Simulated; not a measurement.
{"material": "SnS on Cu₂WS₄", "family": "stacked monolayers of unlike semiconductors", "design": {"first": "Cu2WS4", "second": "SnS"}, "what": "The band offsets of one monolayer on another. The barrier for an electron is the second sheet's conduction edge less the first's, and for a hole the first's valence edge less the second's. Where a sheet's two faces are of different elements, the one named last faces the other sheet. A polar sheet's free structure may be given either way up. No sheet's stability was tested. Structures are Cartesian, in Å.", "method": "Each free sheet is relaxed in r²SCAN+rVV10 within its structure type, after a rough relaxation in PBEsol. Its band edges against the vacuum are HSE06's, with r²SCAN's shift by spin–orbit coupling. A slightly strained common cell, relaxed in r²SCAN+rVV10, adds the dipole that joining makes. It stands for a twisted or incommensurate stack, on which the spacing and binding depend. The sheets' mixing of states and screening of each other are left out, as are excitons, and an alloy is one ordered cell. All is in VASP, without spin polarisation.", "check_against_measurements": {"summary": "No barrier for electrons was scored against a measurement in this family. Five between dichalcogenides of Mo, W or Pt were missed by 0.07 eV on average (Baranowski 2017, Li 2021, Catanzaro 2023, Zhao 2024, Zhang 2025). The one that was found for another sheet, from MoS₂ into BN, is converted from two measurements for holes that disagree (Xing 2020, Huberich 2026), and the calculation is 1.3 eV under their mean. The barrier for holes failed its check, mostly through doubtful measurements that it missed by up to 2.8 eV, as from WSe₂ into SnS₂ (Zribi 2019). It was 0.4 to 0.5 eV too small into BN from three dichalcogenides (Ulstrup 2019, Sushko 2020, Magorrian 2022), and 0.4 too large from MoSe₂ into PbI₂ (Xiao 2020). From WS₂ into GaS it is 0.97 eV, against 0.58 for stoichiometric GaS and 0.92 for a sulphur-poor film (Lu 2021). The least change below is a guess from those misses. No binding energy was checked.", "properties": {"barrier for electrons": {"bar": "unchecked", "least_change_taken_as_resolved": "0.6 eV"}}, "failed": {"barrier for holes": "an error in a change of 1.12 eV, against a bar of 0.35 and 1.07 for predicting no change, mostly through three doubtful measurements among nine"}}, "first": {"name": "Cu2WS4", "formula": "Cu2WS4", "structure_type": "tetrahedra that share edges", "edges_against_the_facing_vacuum_eV": {"r2SCAN": {"valence": -5.864, "conduction": -4.085}, "HSE06": {"valence": -6.38, "conduction": -3.859}, "HSE06_with_spin_orbit_shift": {"valence": -6.376, "conduction": -3.891}}, "edges_in_this_cell's_zone": ["0.82 Å⁻¹ from Γ", "0.06 Å⁻¹ from Γ"], "gap_eV": 2.485, "least_direct_gap_eV": 2.894, "vacuum_rise_from_far_to_facing_side_eV": 0.0, "before_relaxing": {"symbols": ["Cu", "S", "S", "W", "S", "S", "Cu"], "cell": [[5.444, 0.0, 0.0], [0.0, 5.444, 0.0], [0.0, 0.0, 16.394408]], "positions": [[2.722, 0.0, 8.197204], [1.296216, 1.296216, 7.0], [4.147784, 1.296216, 9.394408], [0.0, 0.0, 8.197204], [1.296216, 4.147784, 9.394408], [4.147784, 4.147784, 7.0], [0.0, 2.722, 8.197204]]}, "relaxed": {"symbols": ["Cu", "S", "S", "W", "S", "S", "Cu"], "cell": [[5.394878, 0.0, 0.0], [0.0, 5.394878, 0.0], [0.0, 0.0, 16.58232]], "positions": [[2.697439, 0.0, 8.29116], [1.288428, 1.288428, 7.0], [4.10645, 1.288428, 9.58232], [0.0, 0.0, 8.29116], [1.288428, 4.10645, 9.58232], [4.10645, 4.10645, 7.0], [0.0, 2.697439, 8.29116]]}}, "second": {"name": "SnS", "formula": "SnS", "structure_type": "puckered, like black phosphorus", "edges_against_the_facing_vacuum_eV": {"r2SCAN": {"valence": -4.925, "conduction": -3.03}, "HSE06": {"valence": -5.128, "conduction": -2.912}, "HSE06_with_spin_orbit_shift": {"valence": -5.123, "conduction": -2.997}}, "edges_in_this_cell's_zone": ["0.56 Å⁻¹ from Γ", "0.66 Å⁻¹ from Γ"], "gap_eV": 2.126, "least_direct_gap_eV": 2.324, "vacuum_rise_from_far_to_facing_side_eV": -0.0, "before_relaxing": {"symbols": ["Sn", "S", "Sn", "S"], "cell": [[4.026, 0.0, 0.0], [0.0, 4.4408, 0.0], [0.0, 0.0, 16.5864]], "positions": [[0.0, 0.177632, 9.5864], [2.013, 2.042768, 9.5864], [2.013, 2.398032, 7.0], [0.0, -0.177632, 7.0]]}, "relaxed": {"symbols": ["Sn", "S", "Sn", "S"], "cell": [[3.966142, 0.0, 0.0], [0.0, 4.347258, 0.0], [0.0, 0.0, 16.953471]], "positions": [[0.0, 0.215361, 9.953471], [1.983071, 1.958268, 9.53263], [1.983071, 2.38899, 7.0], [0.0, 4.131897, 7.420841]]}}, "alignment": "type II, with electrons in Cu₂WS₄ and holes in SnS, 1.34 eV apart", "barriers_from_first_into_second_eV": {"electron": 0.783, "hole": -1.141}, "stack": {"principal_strains": [[0.0086, -0.0146], [0.0152, -0.0084]], "spacing_A": 3.212, "rigid_binding_meV_per_A2": 15.21, "rise_of_second_sheet_by_the_dipole_eV": -0.111, "before_relaxing": {"symbols": ["Cu", "S", "S", "W", "S", "S", "Cu", "Cu", "S", "S", "W", "S", "S", "Cu", "Cu", "S", "S", "W", "S", "S", "Cu", "Cu", "S", "S", "W", "S", "S", "Cu", "Cu", "S", "S", "W", "S", "S", "Cu", "Cu", "S", "S", "W", "S", "S", "Cu", "Sn", "S", "Sn", "S", "Sn", "S", "Sn", "S", "Sn", "S", "Sn", "S", "Sn", "S", "Sn", "S", "Sn", "S", "Sn", "S", "Sn", "S", "Sn", "S", "Sn", "S", "Sn", "S", "Sn", "S", "Sn", "S", "Sn", "S", "Sn", "S", "Sn", "S", "Sn", "S"], "cell": [[11.917199, 0.0, 0.0], [4.559805, 14.564735, 0.0], [0.0, 0.0, 23.414791]], "positions": [[9.378453, 10.923552, 8.29116], [11.200141, 10.398073, 7.0], [8.728182, 9.130088, 9.58232], [11.744637, 12.137279, 8.29116], [12.481189, 7.862103, 9.58232], [10.009231, 6.594118, 7.0], [12.970869, 9.709824, 8.29116], [4.646086, 8.496096, 8.29116], [6.467773, 7.970617, 7.0], [3.995815, 6.702632, 9.58232], [7.01227, 9.709824, 8.29116], [7.748822, 5.434647, 9.58232], [5.276863, 4.166662, 7.0], [8.238502, 7.282368, 8.29116], [7.098551, 3.641184, 8.29116], [8.920238, 3.115705, 7.0], [6.44828, 1.84772, 9.58232], [9.464734, 4.854912, 8.29116], [10.201287, 0.579735, 9.58232], [12.289133, 13.876486, 7.0], [10.690967, 2.427456, 8.29116], [11.830918, 6.06864, 8.29116], [1.735406, 5.543161, 7.0], [11.180647, 4.275176, 9.58232], [2.279902, 7.282368, 8.29116], [3.016455, 3.007191, 9.58232], [0.544496, 1.739206, 7.0], [3.506135, 4.854912, 8.29116], [2.366184, 1.213728, 8.29116], [4.187871, 0.688249, 7.0], [6.275717, 13.985, 9.58232], [4.732367, 2.427456, 8.29116], [10.028724, 12.717015, 9.58232], [7.556766, 11.44903, 7.0], [5.9586, -0.0, 8.29116], [14.11082, 13.351007, 8.29116], [4.015308, 12.825529, 7.0], [13.460549, 11.557544, 9.58232], [0.0, 0.0, 8.29116], [5.296357, 10.289559, 9.58232], [2.824398, 9.021574, 7.0], [5.786037, 12.137279, 8.29116], [4.400855, 9.053147, 13.46132], [7.05365, 8.764535, 13.882161], [7.380155, 9.053147, 16.414791], [7.369751, 11.677482, 15.99395], [7.696256, 11.966094, 13.46132], [10.349051, 11.677482, 13.882161], [10.675556, 11.966094, 16.414791], [10.665152, 14.590429, 15.99395], [0.473253, 0.314306, 13.46132], [7.685852, 14.590429, 13.882161], [3.452552, 0.314306, 16.414791], [3.442148, 2.938641, 15.99395], [3.768653, 3.227253, 13.46132], [6.421448, 2.938641, 13.882161], [6.747953, 3.227253, 16.414791], [6.737549, 5.851588, 15.99395], [7.064054, 6.1402, 13.46132], [9.716849, 5.851588, 13.882161], [10.043354, 6.1402, 16.414791], [10.03295, 8.764535, 15.99395], [10.359455, 9.053147, 13.46132], [13.01225, 8.764535, 13.882161], [13.338755, 9.053147, 16.414791], [13.328351, 11.677482, 15.99395], [13.654856, 11.966094, 13.46132], [4.390451, 11.677482, 13.882161], [4.716956, 11.966094, 16.414791], [16.623751, 14.590429, 15.99395], [6.431852, 0.314306, 13.46132], [13.644452, 14.590429, 13.882161], [9.411152, 0.314306, 16.414791], [9.400748, 2.938641, 15.99395], [9.727253, 3.227253, 13.46132], [12.380048, 2.938641, 13.882161], [12.706553, 3.227253, 16.414791], [12.696149, 5.851588, 15.99395], [13.022654, 6.1402, 13.46132], [3.758249, 5.851588, 13.882161], [4.084754, 6.1402, 16.414791], [4.07435, 8.764535, 15.99395]]}, "relaxed": {"symbols": ["Cu", "S", "S", "W", "S", "S", "Cu", "Cu", "S", "S", "W", "S", "S", "Cu", "Cu", "S", "S", "W", "S", "S", "Cu", "Cu", "S", "S", "W", "S", "S", "Cu", "Cu", "S", "S", "W", "S", "S", "Cu", "Cu", "S", "S", "W", "S", "S", "Cu", "Sn", "S", "Sn", "S", "Sn", "S", "Sn", "S", "Sn", "S", "Sn", "S", "Sn", "S", "Sn", "S", "Sn", "S", "Sn", "S", "Sn", "S", "Sn", "S", "Sn", "S", "Sn", "S", "Sn", "S", "Sn", "S", "Sn", "S", "Sn", "S", "Sn", "S", "Sn", "S"], "cell": [[11.917199, 0.0, 0.0], [4.559805, 14.564735, 0.0], [0.0, 0.0, 22.766217]], "positions": [[9.375077, 10.934654, 8.319752], [11.186283, 10.397388, 7.005632], [8.725549, 9.139279, 9.611517], [11.747548, 12.136472, 8.289533], [12.47138, 7.857355, 9.609783], [10.021451, 6.591278, 7.016216], [12.966903, 9.699045, 8.301646], [4.639121, 8.508423, 8.324678], [6.457867, 7.976862, 7.019598], [3.994849, 6.711586, 9.620723], [7.006726, 9.715768, 8.307888], [7.741332, 5.421458, 9.590201], [5.280589, 4.171363, 7.004064], [8.24177, 7.286336, 8.313226], [7.101589, 3.628818, 8.305056], [8.92958, 3.10644, 7.014696], [6.436187, 1.859433, 9.616878], [9.471968, 4.84885, 8.298763], [10.229118, 0.565184, 9.627556], [12.294934, 13.883816, 7.013085], [10.703608, 2.42218, 8.328599], [11.837994, 6.057128, 8.325255], [13.649309, 5.548595, 7.013493], [11.181883, 4.276484, 9.628582], [14.196997, 7.284333, 8.307461], [3.001328, 3.009454, 9.585418], [0.545463, 1.745408, 7.0], [3.505442, 4.865718, 8.312203], [2.357556, 1.220011, 8.303686], [4.183153, 0.683292, 7.00885], [6.273867, 13.997029, 9.60712], [4.725702, 2.431009, 8.286976], [10.042215, 12.716379, 9.620682], [7.555796, 11.452906, 7.018185], [5.959135, 0.004944, 8.320011], [14.119662, 13.349167, 8.311025], [15.929262, 12.819034, 7.0015], [13.478654, 11.54779, 9.572276], [4.56293, 14.563617, 8.281992], [5.287899, 10.294965, 9.620036], [2.829355, 9.016973, 7.009941], [5.778363, 12.14324, 8.319603], [4.409589, 9.046085, 12.804715], [7.037354, 8.778771, 13.208843], [7.389034, 9.053552, 15.746368], [7.355791, 11.683018, 15.321317], [7.717304, 11.958695, 12.784762], [10.344612, 11.682397, 13.22553], [10.674517, 11.959152, 15.766217], [6.090789, 0.028409, 15.356858], [0.4799, 0.306769, 12.811523], [3.120721, 0.034365, 13.201543], [3.465737, 0.297803, 15.748841], [3.42384, 2.939431, 15.400397], [3.789151, 3.212941, 12.867239], [6.415586, 2.945988, 13.223772], [6.773578, 3.214747, 15.759712], [6.723626, 5.857235, 15.382349], [7.060125, 6.138089, 12.843126], [9.691238, 5.851414, 13.191964], [10.058316, 6.125515, 15.736451], [10.012811, 8.764513, 15.347053], [10.390737, 9.049528, 12.819616], [13.012707, 8.773543, 13.224865], [13.354666, 9.040562, 15.766166], [13.314691, 11.681597, 15.421748], [13.653145, 11.96023, 12.886012], [4.379171, 11.686969, 13.200177], [4.731738, 11.958064, 15.740952], [0.133426, 0.030332, 15.356241], [6.437709, 0.300692, 12.816699], [9.06445, 0.036344, 13.22494], [9.426435, 0.316119, 15.758865], [9.388696, 2.945541, 15.328724], [9.739812, 3.221556, 12.778848], [12.368662, 2.948513, 13.196218], [12.709916, 3.219852, 15.744103], [12.677853, 5.855117, 15.331539], [13.04891, 6.134993, 12.796737], [3.749581, 5.85951, 13.226093], [4.099588, 6.137061, 15.763224], [4.059835, 8.770721, 15.346787]]}}, "run_times": ["r²SCAN+rVV10 relaxation of a free sheet in VASP, on 6×6 k-points (7 atoms): 570 s on 16 vCPUs (AMD EPYC).", "r²SCAN and HSE06 bands of a free sheet in VASP, on 10×10 k-points (7 atoms): 1,432 s on 16 vCPUs (AMD EPYC).", "r²SCAN bands of a free sheet with spin–orbit coupling in VASP, on 20×20 k-points (7 atoms): 1,313 s on 16 vCPUs (Intel Xeon).", "r²SCAN+rVV10 relaxation of a free sheet in VASP, on 8×8 k-points (4 atoms): 1,563 s on 16 vCPUs (AMD EPYC).", "r²SCAN and HSE06 bands of a free sheet in VASP, on 12×12 k-points (4 atoms): 526 s on 16 vCPUs (AMD EPYC).", "r²SCAN bands of a free sheet with spin–orbit coupling in VASP, on 36×36 k-points (4 atoms): 2,094 s on 16 vCPUs (AMD EPYC).", "r²SCAN+rVV10 search for the stack's spacing in VASP, on 2×2 k-points (82 atoms): 6,964 s on 60 vCPUs (AMD EPYC).", "r²SCAN+rVV10 relaxation of the stack in VASP, on 2×2 k-points, 2 runs (82 atoms): 1,691 to 4,035 s each on 60 vCPUs (AMD EPYC, Intel Xeon).", "r²SCAN+rVV10 energy and dipole of the stack in VASP, on 2×2 k-points (82 atoms): 1,379 s on 60 vCPUs (AMD EPYC).", "r²SCAN+rVV10 energy and dipole of the stack's lower sheet in VASP, on 2×2 k-points (42 atoms): 699 s on 60 vCPUs (AMD EPYC).", "r²SCAN+rVV10 energy and dipole of the stack's upper sheet in VASP, on 2×2 k-points (40 atoms): 816 s on 60 vCPUs (Intel Xeon)."]}